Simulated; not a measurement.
{"formula": "Tl4Pu3ZrS8", "space_group": "R-3m", "property": "band gap", "method": {"name": "HSE06, without phonons or spin–orbit coupling", "program": "dft", "known_error": "In our tests HSE06 left no gap in two magnets that are measured to have one of about 1 eV or more."}, "notes": ["The calculation keeps the crystal's symmetry, so it could miss a gap that needs orbitals or charges to order, or atoms to pair.", "The remaining notes are on the crystal's structure and ground state.", "A partly filled 5f shell has several states in r²SCAN, and a calculation can end in one that is up to 0.1 eV per atom above the lowest, with another gap and another ranking of the magnetic orders. In our tests, r²SCAN's volumes for metals with moments on plutonium ran from 6% too small to 10% too large.", "The ground state's moments on plutonium are the spins alone, without the orbital moments that spin–orbit coupling brings. The real moments on plutonium, and their order, may be quite different, and in many such metals they vanish.", "DFT can miss strong correlation in the 5f bands of plutonium, so the real states at the Fermi level may be quite different.", "r²SCAN+rVV10 can give a metal moments that are too large, or that the real one lacks, and can choose the wrong order."], "caution": "The crystal's structure or ground state is in some doubt; see the notes after the results.", "structure": {"cell": {"a": 8.04, "c": 22.186}, "sites": [["Tl", "3a", 0, 0, 0], ["Tl", "9e", 0.5, 0, 0], ["Pu", "9d", 0.5, 0, 0.5], ["Zr", "3b", 0, 0, 0.5], ["S", "6c", 0, 0, 0.2356], ["S", "18h", 0.1557, 0.8443, 0.5658]], "relaxed_in": "r²SCAN+rVV10", "starting_structure": "a calculated one from the Alexandria database"}, "values": {"band_gap_eV": 0.0}, "ground_state": {"method": "r²SCAN+rVV10", "program": "dft", "energy_above_hull_meV_per_atom": 36, "band_gap_eV": 0.0, "band_gap_with_spin_orbit_eV": 0.0, "magnetic_order": "antiferromagnetic", "kind_of_order_is_decided_in_this_method": false}, "notes_on_the_results": {"notes": ["The remaining notes are on the crystal's structure and ground state.", "The magnetic order is undecided, since the lowest states are too close to rank with confidence."]}, "run_times": {"this_property": ["HSE06 single point with band energies, 2 runs (32 atoms, 16 k-points, bands at 8 k-points, spin-polarised): 16 to 27 min each on 32 vCPUs (Intel Xeon).", "PBEsol+U single point, 3 runs (32 atoms, 4 k-points, spin-polarised): 34 to 79 s each on 4 vCPUs (Intel Xeon), summing to 2.5 min.", "PBEsol+U search for the lowest filling of the orbitals (32 atoms, 4 k-points, spin-polarised, light settings): 8.0 min on 4 vCPUs (Intel Xeon).", "Together these used 24 vCPU-hours."]}}